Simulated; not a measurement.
{"material": "amorphous SiO₂/largely crystalline HfO₂ with an oxide layer of 75% Y and 25% Mo", "family": "dipole layers between amorphous silica and largely crystalline hafnia", "design": {"dopant": "Y", "codopant": "Mo", "share": 25}, "added_cations_1e14_per_cm2": {"Mo": 1.81, "Y": 5.44}, "method": "Learned potentials made this structure. NEP89 quenched the two films, and PET-MAD relaxed them, and then, with every mass set to 25 u, melted the middle of the stack at 5000 K, held it at 3200 K for 4.5 ps, cooled it to 1400 K in 9 ps and then to 100 K, and relaxed it. r²SCAN at 500 eV (PAW, Γ point, dipole correction) then relaxed it for up to 12 steps, towards 0.12 eV/Å. Atoms tagged 0 stayed where the potentials put them, and those tagged 2 moved as one body. The undoped stacks' and crystalline oxides' values were calculated beforehand in the DFT code, with the same PAW files. A threshold shift is the vacuum step of a blank, which is the same stack with a layer of HfO₂, less this stack's.", "check_against_measurements": "This method missed its check: for six elements, differences between mean shifts were 0.32 V off, where 0.25 was allowed and predicting no change gives 0.44. That supports a large change's direction, and not its size. The other quantities are unchecked. No measured shift was compared for Mo. Measured with Y alone, in other stacks: −0.14 V for 0.1 nm of its oxide, and −0.22 V for 0.7 nm (Zheng et al., IEEE Transactions on Electron Devices, 2022).", "limits": "There is no silicon channel, gate metal or fixed charge, and the layer was put at the interface by hand. The potentials have no explicit long-range electrostatics. PET-MAD's energies favour large dipoles more than r²SCAN's do, so it probably exaggerates differences between layers. The slab's free faces can set its gap. The melt's height is fixed by an assumed volume for each oxide, which the added thickness mostly repeats.", "note": "This is one small glass. Its step scatters from glass to glass by 0.6 to 1.2 V, depending on the layer, so only the mean of many is a prediction. A state's shares are as the DFT code divides it among the atoms, and another division would give other shares.", "zero_of_the_shifts": "The blank only adds HfO₂ to HfO₂, which should shift nothing, yet its vacuum step lies 0.26 ± 0.05 V from that of the stack with no layer, for an unknown cause. So the zero of these shifts is unsure by about that much, and those from the blank were mostly more negative than the measured ones.", "threshold_shift_of_all_cells_V": {"mean": -0.419, "standard_error": 0.08, "cells": 128, "mean_from_the_stack_with_no_layer": -0.154}, "r2SCAN": {"vacuum_step_hafnia_less_silica_eV": -1.699, "slab_gap_eV": 2.032, "highest_filled_state_shares": {"O": 0.94, "Si": 0.06, "Hf": 0.0, "Y": 0.0, "Mo": 0.0}, "lowest_empty_state_shares": {"O": 0.38, "Si": 0.02, "Hf": 0.01, "Y": 0.01, "Mo": 0.58}, "threshold_shift_V": 0.965, "largest_force_left_eV_per_angstrom": 0.187, "dopants": {"Mo": {"effective_coordination_number": 4.93, "oxygen_bond_angstrom": 1.859, "share_of_its_oxygens_on_Si": 0.27, "share_of_its_oxygens_on_Hf": 0.45}, "Y": {"effective_coordination_number": 5.17, "oxygen_bond_angstrom": 2.246, "share_of_its_oxygens_on_Si": 0.5, "share_of_its_oxygens_on_Hf": 0.46}}, "Si_O_Si_bridges": 39, "oxygens_on_one_Si": 17, "O_O_bonds": 0}, "structure_from_the_learned_potentials": {"cell_angstrom": [10.5, 10.5, 30.0], "elements": "O O Si O O O O O O O Si O O O Si Si O O Si Si O O Si Si O O Si O Si Si O Si Si Si Si Si O Si Si O Si O Si O O O O O Si O O O O O O Si O O O O O O O Si O O Si O O O O O O Hf Hf Hf O O O Hf O O O O O Hf O O O Hf Hf Hf O O O Hf O O O O O Hf O O O O O O O Hf O O O O Hf O Hf O O Hf Hf O O O Hf O O O O O Hf O Hf Hf Hf Hf O Hf O O O Hf O Hf Y Y O O Y O O Y Y O O Y O O O O O Mo Mo O O O O", "tags": "10100010110100101111011010000011100011111111101011110000100000100001011122112221211122111112122221211212212122121111121221112222222111121112222111111111111111111111111", "positions_angstrom": [[8.623, 8.808, 10.353], [10.096, 2.97, 6.369], [8.86, 9.154, 11.961], [10.276, 7.886, 8.492], [8.275, 9.634, 7.849], [0.673, 5.413, 7.611], [8.626, 5.128, 10.553], [6.567, 9.819, 5.704], [0.554, 5.768, 9.849], [2.362, 0.519, 13.726], [7.968, 6.648, 6.718], [4.223, 2.467, 14.433], [10.433, 0.871, 7.914], [6.603, 4.826, 8.71], [6.367, 5.797, 12.948], [10.237, 1.318, 6.359], [7.346, 9.395, 12.572], [8.609, 3.081, 13.069], [7.15, 2.882, 12.513], [1.773, 4.108, 12.129], [8.426, 7.992, 5.862], [3.648, 1.23, 11.325], [5.247, 3.613, 14.758], [3.906, 7.888, 8.268], [9.587, 7.894, 12.714], [9.047, 0.356, 5.735], [1.273, 0.52, 8.745], [5.052, 3.951, 6.889], [8.095, 9.594, 6.236], [8.754, 8.41, 8.801], [5.023, 6.574, 13.465], [2.455, 8.889, 10.415], [3.241, 2.335, 10.176], [2.573, 0.771, 6.205], [4.541, 2.48, 7.339], [5.128, 10.182, 6.369], [1.805, 5.168, 18.469], [1.319, 6.107, 17.203], [6.421, 10.406, 13.445], [6.726, 10.208, 15.007], [7.077, 4.775, 10.28], [1.725, 7.536, 10.664], [3.454, 0.19, 12.582], [2.939, 3.717, 11.004], [1.802, 5.572, 12.764], [2.347, 10.496, 7.64], [4.846, 10.152, 13.163], [4.578, 6.407, 8.119], [10.073, 4.542, 10.118], [0.311, 3.691, 11.337], [6.322, 5.799, 11.33], [6.847, 3.288, 10.963], [7.896, 7.128, 8.287], [5.435, 1.147, 7.051], [3.135, 2.264, 6.543], [9.962, 4.317, 7.331], [6.596, 1.445, 12.899], [4.354, 2.448, 8.946], [2.32, 7.533, 8.029], [6.473, 6.124, 6.361], [8.878, 5.3, 6.608], [1.109, 0.936, 5.524], [3.888, 8.725, 9.658], [0.96, 6.769, 8.505], [9.624, 3.639, 8.778], [4.681, 8.892, 7.254], [5.628, 5.337, 7.512], [1.845, 1.879, 9.457], [3.78, 10.468, 5.445], [2.761, 9.353, 11.944], [1.719, 3.029, 13.346], [1.309, 9.911, 9.875], [5.748, 5.648, 22.544], [7.003, 2.146, 24.126], [2.477, 1.923, 15.211], [5.648, 5.559, 20.311], [8.472, 5.65, 22.731], [5.749, 2.147, 22.543], [5.711, 0.397, 24.5], [0.791, 5.619, 20.449], [5.71, 7.403, 24.5], [2.579, 1.884, 19.305], [2.478, 3.142, 16.927], [4.472, 4.926, 15.329], [0.456, 3.899, 24.492], [9.588, 7.398, 23.018], [0.016, 2.025, 18.946], [9.941, 7.357, 20.799], [4.752, 5.09, 18.617], [9.063, 7.442, 18.771], [8.577, 0.229, 19.447], [7.006, 9.145, 24.126], [7.051, 0.323, 20.773], [3.224, 2.149, 22.74], [5.752, 9.143, 22.542], [9.586, 3.898, 23.018], [0.457, 0.398, 24.493], [7.454, 6.072, 19.426], [8.473, 9.147, 22.732], [4.438, 3.754, 20.799], [0.511, 8.208, 14.952], [4.336, 7.401, 23.03], [7.697, 2.212, 19.369], [8.153, 7.396, 24.549], [2.898, 3.898, 24.552], [4.974, 7.431, 20.811], [5.71, 3.901, 24.501], [9.817, 3.864, 20.925], [8.151, 3.898, 24.544], [1.748, 9.147, 24.125], [8.467, 3.623, 17.5], [0.456, 7.398, 24.493], [2.0, 7.177, 20.557], [5.172, 2.151, 18.485], [3.299, 3.765, 18.799], [9.899, 5.526, 18.929], [5.952, 2.146, 20.506], [0.499, 5.642, 22.536], [1.695, 0.413, 20.955], [1.75, 5.646, 24.124], [7.005, 5.648, 24.125], [0.599, 7.452, 17.753], [4.534, 0.384, 20.708], [7.906, 0.514, 17.464], [9.587, 0.399, 23.02], [3.221, 9.151, 22.74], [2.897, 0.399, 24.555], [3.222, 5.65, 22.738], [0.496, 2.146, 22.538], [8.153, 0.397, 24.547], [4.337, 0.399, 23.031], [9.787, 0.758, 20.954], [6.99, 2.264, 17.381], [1.062, 8.895, 20.401], [5.793, 9.243, 20.361], [4.338, 3.901, 23.028], [5.291, 7.604, 16.074], [3.6, 0.345, 18.507], [0.405, 1.922, 15.368], [0.498, 9.144, 22.538], [8.469, 2.148, 22.731], [1.75, 2.148, 24.124], [2.896, 7.398, 24.553], [8.435, 4.222, 19.516], [9.308, 6.922, 14.96], [6.791, 9.161, 16.854], [2.696, 6.679, 16.496], [1.782, 3.724, 20.55], [10.347, 1.833, 13.121], [3.108, 8.043, 14.432], [5.196, 9.612, 18.41], [1.321, 7.662, 12.806], [1.813, 8.891, 16.431], [9.721, 0.006, 12.206], [7.597, 6.165, 13.849], [0.154, 3.292, 16.977], [0.322, 5.355, 16.157], [6.389, 3.107, 15.731], [2.299, 9.422, 18.8], [8.397, 7.655, 16.841], [6.901, 3.984, 20.802], [0.957, 1.97, 20.501], [4.145, 6.783, 15.11], [7.54, 8.844, 19.257], [6.068, 4.077, 13.315], [2.977, 0.373, 16.562], [10.033, 9.318, 19.091]]}, "structure_after_r2SCAN": {"cell_angstrom": [10.5, 10.5, 30.0], "elements": "O O Si O O O O O O O Si O O O Si Si O O Si Si O O Si Si O O Si O Si Si O Si Si Si Si Si O Si Si O Si O Si O O O O O Si O O O O O O Si O O O O O O O Si O O Si O O O O O O Hf Hf Hf O O O Hf O O O O O Hf O O O Hf Hf Hf O O O Hf O O O O O Hf O O O O O O O Hf O O O O Hf O Hf O O Hf Hf O O O Hf O O O O O Hf O Hf Hf Hf Hf O Hf O O O Hf O Hf Y Y O O Y O O Y Y O O Y O O O O O Mo Mo O O O O", "tags": "10100010110100101111011010000011100011111111101011110000100000100001011122112221211122111112122221211212212122121111121221112222222111121112222111111111111111111111111", "positions_angstrom": [[8.446, 8.818, 10.333], [10.096, 2.97, 6.369], [8.679, 9.058, 11.954], [10.276, 7.886, 8.492], [8.275, 9.634, 7.849], [0.673, 5.413, 7.611], [8.604, 5.122, 10.589], [6.567, 9.819, 5.704], [0.517, 5.718, 9.84], [2.101, 0.441, 13.362], [7.968, 6.648, 6.718], [4.102, 2.232, 14.139], [10.433, 0.871, 7.914], [6.603, 4.826, 8.71], [6.077, 5.72, 12.755], [10.237, 1.318, 6.359], [7.254, 9.37, 12.785], [8.481, 3.024, 13.063], [7.054, 2.858, 12.404], [1.7, 4.064, 12.1], [8.426, 7.992, 5.862], [3.629, 1.097, 11.179], [4.978, 3.494, 14.502], [3.906, 7.888, 8.268], [9.353, 7.694, 12.534], [9.047, 0.356, 5.735], [1.273, 0.52, 8.745], [5.052, 3.951, 6.889], [8.095, 9.594, 6.236], [8.754, 8.41, 8.801], [4.674, 6.451, 13.104], [2.436, 8.848, 10.32], [3.225, 2.303, 10.142], [2.573, 0.771, 6.205], [4.541, 2.48, 7.339], [5.128, 10.182, 6.369], [1.611, 4.843, 18.07], [1.142, 5.818, 16.834], [6.252, 10.499, 13.422], [6.422, 10.658, 15.047], [7.077, 4.753, 10.233], [1.633, 7.517, 10.445], [3.354, 0.077, 12.426], [2.913, 3.64, 11.042], [1.682, 5.557, 12.67], [2.347, 10.496, 7.64], [4.715, 10.104, 13.141], [4.578, 6.407, 8.119], [10.03, 4.522, 10.114], [0.251, 3.627, 11.308], [6.199, 5.761, 11.159], [6.871, 3.248, 10.846], [7.896, 7.128, 8.287], [5.435, 1.147, 7.051], [3.135, 2.264, 6.543], [9.962, 4.317, 7.331], [6.468, 1.405, 12.656], [4.354, 2.448, 8.946], [2.32, 7.533, 8.029], [6.473, 6.124, 6.361], [8.878, 5.3, 6.608], [1.109, 0.936, 5.524], [3.9, 8.725, 9.642], [0.96, 6.769, 8.505], [9.624, 3.639, 8.778], [4.681, 8.892, 7.254], [5.628, 5.337, 7.512], [1.818, 1.905, 9.418], [3.78, 10.468, 5.445], [2.779, 9.158, 11.862], [1.596, 3.024, 13.334], [1.31, 9.947, 9.904], [5.524, 5.264, 22.043], [6.779, 1.762, 23.624], [2.338, 1.718, 14.942], [5.469, 5.189, 19.824], [8.247, 5.266, 22.23], [5.525, 1.762, 22.042], [5.487, 0.013, 23.999], [0.532, 5.226, 19.962], [5.485, 7.018, 23.999], [2.386, 1.516, 18.882], [2.319, 2.871, 16.599], [4.072, 4.762, 14.925], [0.232, 3.514, 23.991], [9.363, 7.014, 22.517], [-0.167, 1.645, 18.493], [9.7, 6.937, 20.31], [4.506, 4.776, 18.177], [8.848, 7.034, 18.326], [8.401, -0.15, 18.986], [6.781, 8.76, 23.624], [6.86, -0.049, 20.311], [2.999, 1.765, 22.239], [5.527, 8.759, 22.041], [9.362, 3.514, 22.516], [0.233, 0.013, 23.992], [7.246, 5.66, 18.916], [8.249, 8.763, 22.231], [4.239, 3.371, 20.323], [0.242, 7.946, 14.703], [4.111, 7.017, 22.529], [7.445, 1.787, 18.792], [7.928, 7.012, 24.047], [2.674, 3.514, 24.051], [4.787, 7.055, 20.316], [5.486, 3.516, 24.0], [9.549, 3.528, 20.422], [7.926, 3.514, 24.043], [1.524, 8.763, 23.624], [8.299, 3.109, 16.956], [0.232, 7.014, 23.992], [1.768, 6.782, 20.147], [4.984, 1.71, 17.973], [3.086, 3.441, 18.442], [9.668, 5.076, 18.38], [5.758, 1.745, 19.986], [0.275, 5.258, 22.035], [1.516, 0.017, 20.525], [1.525, 5.262, 23.623], [6.78, 5.264, 23.624], [0.392, 7.1, 17.476], [4.341, 0.0, 20.221], [7.938, 0.039, 17.028], [9.362, 0.015, 22.518], [2.997, 8.766, 22.238], [2.673, 0.014, 24.054], [2.997, 5.266, 22.237], [0.272, 1.762, 22.037], [7.928, 0.012, 24.046], [4.113, 0.015, 22.53], [9.621, 0.398, 20.472], [6.815, 1.733, 16.745], [0.877, 8.507, 19.924], [5.612, 8.862, 19.881], [4.113, 3.516, 22.527], [5.101, 7.384, 15.671], [3.468, 0.024, 18.077], [0.256, 1.619, 15.093], [0.274, 8.759, 22.036], [8.245, 1.763, 22.23], [1.526, 1.763, 23.623], [2.671, 7.014, 24.052], [8.194, 3.784, 18.965], [9.153, 6.524, 14.587], [6.668, 8.818, 16.462], [2.479, 6.491, 16.185], [1.554, 3.357, 20.125], [10.255, 1.738, 12.929], [2.826, 7.98, 14.214], [5.054, 9.268, 17.935], [1.109, 7.627, 12.602], [1.49, 8.694, 16.173], [9.63, -0.163, 12.193], [7.235, 6.142, 13.709], [-0.038, 3.037, 16.638], [0.191, 5.075, 15.749], [6.094, 3.124, 15.552], [2.144, 9.088, 18.397], [8.227, 7.302, 16.412], [6.693, 3.569, 20.28], [0.776, 1.565, 20.044], [3.846, 6.649, 14.767], [7.343, 8.444, 18.794], [5.867, 3.992, 13.102], [2.782, 0.079, 16.181], [9.838, 8.944, 18.65]]}, "run_times": ["melt and quench of 2 cells with the learned potential PET-MAD, 64 runs (167 atoms): 3,238 to 5,527 s each on 4 vCPUs (AMD EPYC, Intel Xeon).", "r²SCAN relaxation, 128 runs (167 atoms): 131 to 953 s each on 16 vCPUs (AMD EPYC, Intel Xeon).", "HSE06 single point, 4 runs (167 atoms): 482 to 805 s each on 16 vCPUs (AMD EPYC, Intel Xeon)."]}